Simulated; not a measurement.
{"formula": "YRhSi", "space_group": "P2_1/c", "property": "plasma frequency and Fermi velocity", "method": {"name": "r²SCAN", "program": "The DFT code and BoltzTraP2 26.3.1", "known_error": "In our tests on 28 metals, its plasma frequencies missed the measured ones by 13% in the median and were mostly too high, most of all in the magnets Fe and FeSn, at 1.7 and 2.6 times the measured."}, "notes": ["BoltzTraP2 interpolated the bands from 1962 irreducible k-points. The sums over the Fermi surface are at 300 K, without spin–orbit coupling. The plasma frequency is Drude's, unscreened. All electrons are taken to have one mean free path λ, which isn't calculated. Correlations that make electrons heavier are left out."], "caution": "The crystal's structure or ground state is in some doubt; see the notes after the results.", "structure": {"cell": {"a": 5.769, "b": 5.525, "c": 7.671, "beta": 114.49}, "sites": [["Y", "4e", 0.2045, 0.1332, 0.3808], ["Rh", "4e", 0.3861, 0.6041, 0.3021], ["Si", "4e", 0.2258, 0.6295, 0.5404]], "relaxed_in": "r²SCAN", "starting_structure": "a calculated one from the Alexandria database"}, "values": {"plasma_frequency_eV": 2.19, "rms_fermi_velocity_1e5_m_per_s": 2.97, "resistivity_times_mean_free_path_1e-16_ohm_m2": 32.9, "lowest_plasma_frequency_eV": 1.96, "highest_plasma_frequency_eV": 2.45, "resistivity_times_mean_free_path_along_best_axis_1e-16_ohm_m2": 26.1, "resistivity_times_mean_free_path_along_worst_axis_1e-16_ohm_m2": 42.5}, "ground_state": {"method": "r²SCAN", "program": "dft", "energy_above_hull_meV_per_atom": 17, "magnetic_order": "none"}, "notes_on_the_results": {"notes": ["The plasma frequency is 2.45 eV along b, 2.13 at 6° from a and 1.96 at 6° from the normal to the ab plane, with a root mean square of 2.19. On their own k-mesh, these sums have 0.38 states per eV and atom at the Fermi level.", "The resistivity times λ is 26.1 × 10⁻¹⁶ Ω m² along b, 34.0 along a and 42.5 normal to the ab plane, with a harmonic mean of 32.9.", "The remaining notes are on the crystal's structure and ground state.", "The crystal lies 17 meV per atom above another structure of this formula, one from the Materials Project in space group Pnma."]}, "run_times": {"this_property": ["r²SCAN single point with band energies, 8 runs (12 atoms, 200 k-points): from 12 s (bands at 275 k-points) to 53 s (bands at 981 k-points) on 16 vCPUs, summing to 3.3 min.", "BoltzTraP2, band interpolation and Boltzmann transport, 4 runs (12 atoms, 7 bands): from 2 s (104 irreducible k-points) to 20 s (1,962 irreducible k-points) on 4 vCPUs (AMD EPYC), summing to 30 s.", "Together these used 55 vCPU-minutes."]}}